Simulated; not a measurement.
{"material": "amorphous TaYO₄ on SiGe₃", "family": "amorphous insulators on silicon, germanium and other cubic channels", "design": {"channel": "SiGe3", "host": "Ta", "guest": "Y", "share": 0.5, "nitrogen": 0}, "what": "one periodic stack of amorphous TaYO₄ and SiGe₃(001), with two interfaces", "formula": "Ta19Y19Ge64O92Si24", "method": "A stack is periodic, with two abrupt interfaces on SiGe₃(001), and has no native oxide, interlayer, hydrogen or fixed charge. The insulator has just enough extra anions to take the electrons of the faces' cut bonds. The channel is an unstrained, ordered cell of eight atoms, and not a random alloy. The insulator was melted and quenched between the faces by the learned potential PET-MAD, with every mass set to 25 u, under restraints that keep the channel whole, its back bonds free of anions, the anions apart and the film unpolarised. Then r²SCAN relaxed it for up to about eight steps at one k-point, with the channel's inner planes held, and lined up the two sides by the potentials at their atoms. The insulator's edges are medians over 6 cells of the glass alone, which PET-MAD quenched and r²SCAN relaxed. They are from PBE0 with 1/ε∞ of exact exchange, in one snapshot of PET-MAD's zero-point and 300 K vibrations. The channel's edges are HSE06's at r²SCAN's lattice, with the valence edge raised as spin–orbit coupling raises r²SCAN's. The code is our DFT code, but for the channel's lattice and spin–orbit shift and the glass's ε∞, which are VASP's.", "check_against_measurements": {"summary": "This method failed its check, against internal photoemission from one group on 12 channels and photoemission from seven groups on silicon. Between channels, a change in the insulator's conduction edge over the channel's valence edge was 0.68 eV off (root mean square), where 0.5 was allowed and predicting no change gives 0.70. A change of insulator was 0.69 eV off for electrons, against 0.64, and 0.87 for holes, against 0.92. Without silica, both were about twice as far off as predicting no change. Against internal photoemission, the conduction edges of insulators other than silica lay 0.5 eV too low on silicon, on average, and 0.5 eV too high on germanium. Barriers for holes were 0.7 eV too high on average, and Al₂O₃'s and HfO₂'s on silicon 0.9 to 2.3 eV too high. Nine of the alloy channels weren't compared, SiGe among them. The channel's gap, which the barrier for electrons subtracts, is unchecked, as are the density, the permittivity and the bonds.", "properties": {}}, "caveats": ["The potential feels no long-range field, and it sets where the ions near the interface end up, and so the interface's dipole. Melting eight pairs again in r²SCAN moved their mean barriers by up to 0.7 eV, and the standard errors leave that out.", "A stack has a gap if r²SCAN gives it over 0.3 eV at its one k-point. The others are averaged in, and the mean is unsound if they are the majority.", "By our own rule, a cell is partly crystallised if its cations' strongest Bragg peak is over half a perfect crystal's. Glassy ones have 0.15 to 0.4 of it, and some lie between.", "The hybrid's gaps of these glasses can miss those of real films by about 2 eV either way. Silica's is 9.9 eV against a measured 8.9 (Afanas'ev and Stesmans, 2000)."], "this_stack": {"electron_barrier_ev": 2.002, "hole_barrier_ev": 3.106, "r2scan_gap_at_one_k_point_ev": 1.165}, "mean_of_all_stacks": {"electron_barrier_ev": 1.85, "hole_barrier_ev": 3.262, "percent_with_a_gap": 100.0}, "partly_crystallised": false, "strongest_bragg_peak_of_the_cations": 0.291, "mean_atom_of_the_channel_faces": {"bonds_to_insulator_anions": 2.0, "bonds_to_insulator_cations": 0.0, "bonds_along_the_face": 0.0, "share_with_under_four_bonds": 0.0}, "largest_force_left_ev_angstrom": 0.117, "quench_ps": 14.1, "structure_from_learned_potential": {"lattice_angstrom": [[11.229, 0.0, 0.0], [0.0, 11.229, 0.0], [0.0, 0.0, 31.105]], "sites_fractional": [["Ge", 0.0245, 0.0067, 0.4506], ["Ge", 0.232, 0.2231, 0.4568], ["Ge", 0.0242, 0.5189, 0.448], ["Ge", 0.2221, 0.7482, 0.4465], ["Ge", 0.5075, 0.007, 0.4418], ["Ge", 0.7242, 0.2439, 0.45], ["Ge", 0.5038, 0.5081, 0.4431], ["Ge", 0.719, 0.7131, 0.4597], ["Ge", 0.3656, 0.1271, 0.4035], ["Ge", 0.3674, 0.6324, 0.4039], ["Ge", 0.8771, 0.1272, 0.4101], ["Ge", 0.8694, 0.6234, 0.4083], ["Si", 0.1322, 0.3713, 0.4078], ["Si", 0.1205, 0.8802, 0.3994], ["Si", 0.6263, 0.3791, 0.4011], ["Si", 0.6317, 0.8626, 0.4076], ["Si", 0.2489, 0.9993, 0.3592], ["Si", 0.2499, 0.4961, 0.362], ["Si", 0.7529, 0.9967, 0.3644], ["Si", 0.7521, 0.5011, 0.3607], ["Ge", 0.001, 0.2517, 0.3632], ["Ge", 0.9931, 0.7491, 0.3609], ["Ge", 0.4985, 0.2516, 0.3603], ["Ge", 0.5018, 0.7519, 0.361], ["Ge", 0.1264, 0.1236, 0.3159], ["Ge", 0.3736, 0.3764, 0.3159], ["Ge", 0.1264, 0.6236, 0.3159], ["Ge", 0.3736, 0.8764, 0.3159], ["Ge", 0.6264, 0.1236, 0.3159], ["Ge", 0.8736, 0.3764, 0.3159], ["Ge", 0.6264, 0.6236, 0.3159], ["Ge", 0.8736, 0.8764, 0.3159], ["Ge", 0.0014, 0.9986, 0.2697], ["Ge", 0.2486, 0.2514, 0.2697], ["Ge", 0.0014, 0.4986, 0.2697], ["Ge", 0.2486, 0.7514, 0.2697], ["Ge", 0.5014, 0.9986, 0.2697], ["Ge", 0.7486, 0.2514, 0.2697], ["Ge", 0.5014, 0.4986, 0.2697], ["Ge", 0.7486, 0.7514, 0.2697], ["Ge", 0.3736, 0.1236, 0.2246], ["Ge", 0.3736, 0.6236, 0.2246], ["Ge", 0.8736, 0.1236, 0.2246], ["Ge", 0.8736, 0.6236, 0.2246], ["Si", 0.1264, 0.3764, 0.2246], ["Si", 0.1264, 0.8764, 0.2246], ["Si", 0.6264, 0.3764, 0.2246], ["Si", 0.6264, 0.8764, 0.2246], ["Si", 0.2486, 0.9986, 0.1805], ["Si", 0.2486, 0.4986, 0.1805], ["Si", 0.7486, 0.9986, 0.1805], ["Si", 0.7486, 0.4986, 0.1805], ["Ge", 0.0014, 0.2514, 0.1805], ["Ge", 0.0014, 0.7514, 0.1805], ["Ge", 0.5014, 0.2514, 0.1805], ["Ge", 0.5014, 0.7514, 0.1805], ["Ge", 0.1264, 0.1236, 0.1354], ["Ge", 0.3736, 0.3764, 0.1354], ["Ge", 0.1264, 0.6236, 0.1354], ["Ge", 0.3736, 0.8764, 0.1354], ["Ge", 0.6264, 0.1236, 0.1354], ["Ge", 0.8736, 0.3764, 0.1354], ["Ge", 0.6264, 0.6236, 0.1354], ["Ge", 0.8736, 0.8764, 0.1354], ["Ge", 0.0017, 0.0046, 0.086], ["Ge", 0.2427, 0.2521, 0.0892], ["Ge", 0.0039, 0.5027, 0.0895], ["Ge", 0.2482, 0.7561, 0.0837], ["Ge", 0.5021, 0.9972, 0.088], ["Ge", 0.7468, 0.2504, 0.0887], ["Ge", 0.4962, 0.5075, 0.0894], ["Ge", 0.7513, 0.7543, 0.0897], ["Ge", 0.3667, 0.1219, 0.0468], ["Ge", 0.3787, 0.6257, 0.0368], ["Ge", 0.8668, 0.1277, 0.0389], ["Ge", 0.883, 0.6325, 0.0455], ["Si", 0.1263, 0.3843, 0.0435], ["Si", 0.1325, 0.8959, 0.0374], ["Si", 0.6273, 0.3863, 0.0483], ["Si", 0.6357, 0.8795, 0.0432], ["Si", 0.2647, 0.0176, 0.9907], ["Si", 0.2687, 0.4743, 0.9958], ["Si", 0.7634, 0.9851, 0.993], ["Si", 0.7567, 0.5044, 0.0063], ["Ge", 0.9668, 0.2976, 0.9991], ["Ge", 0.9811, 0.7831, 0.997], ["Ge", 0.4763, 0.2758, 0.0103], ["Ge", 0.5598, 0.7164, 0.9974], ["O", 0.23, 0.7649, 0.9032], ["O", 0.1823, 0.4845, 0.5389], ["O", 0.1039, 0.8217, 0.8329], ["O", 0.4139, 0.5676, 0.5421], ["O", 0.8422, 0.7722, 0.6299], ["O", 0.7743, 0.5117, 0.5701], ["Ta", 0.1634, 0.9066, 0.7187], ["O", 0.5796, 0.4522, 0.6215], ["O", 0.8958, 0.67, 0.813], ["O", 0.5748, 0.789, 0.9475], ["Ta", 0.1, 0.3425, 0.7429], ["O", 0.6434, 0.6256, 0.8647], ["O", 0.0118, 0.638, 0.6707], ["O", 0.6045, 0.5999, 0.4751], ["O", 0.1954, 0.1248, 0.966], ["O", 0.8805, 0.4193, 0.8588], ["O", 0.2598, 0.8191, 0.4951], ["O", 0.3411, 0.4596, 0.8745], ["O", 0.5135, 0.4276, 0.8272], ["Ta", 0.0641, 0.8574, 0.8977], ["O", 0.5076, 0.0071, 0.7558], ["O", 0.2057, 0.2411, 0.8825], ["O", 0.6206, 0.1159, 0.4546], ["O", 0.0316, 0.9114, 0.6755], ["Y", 0.4265, 0.8457, 0.9055], ["O", 0.035, 0.9861, 0.9337], ["O", 0.2846, 0.6375, 0.7785], ["Ta", 0.1024, 0.1511, 0.913], ["O", 0.021, 0.2876, 0.9447], ["Y", 0.0447, 0.2317, 0.6424], ["O", 0.0147, 0.7806, 0.7439], ["Ta", 0.8013, 0.5672, 0.8453], ["O", 0.2523, 0.3004, 0.7606], ["O", 0.344, 0.9363, 0.9603], ["Y", 0.982, 0.4841, 0.9155], ["O", 0.595, 0.4056, 0.9103], ["O", 0.5319, 0.766, 0.7665], ["O", 0.7207, 0.3329, 0.6847], ["O", 0.7209, 0.1965, 0.8472], ["O", 0.8521, 0.6183, 0.9015], ["Ta", 0.9375, 0.7759, 0.685], ["O", 0.4236, 0.6094, 0.9275], ["O", 0.8457, 0.8649, 0.9807], ["O", 0.5468, 0.8415, 0.6846], ["O", 0.9725, 0.2357, 0.7135], ["O", 0.1501, 0.0891, 0.4748], ["Y", 0.9671, 0.5077, 0.5564], ["O", 0.2494, 0.6352, 0.6179], ["Ta", 0.7998, 0.2059, 0.7107], ["Ta", 0.3323, 0.4237, 0.5323], ["Ta", 0.5152, 0.5227, 0.8824], ["O", 0.9394, 0.0061, 0.5899], ["O", 0.5745, 0.7328, 0.605], ["Ta", 0.5576, 0.5079, 0.6766], ["O", 0.6946, 0.9526, 0.6353], ["O", 0.4072, 0.6752, 0.8525], ["Y", 0.5764, 0.0557, 0.8248], ["O", 0.3716, 0.8967, 0.8361], ["Ta", 0.2634, 0.5964, 0.8999], ["O", 0.9578, 0.361, 0.6043], ["Y", 0.2979, 0.9887, 0.5327], ["Y", 0.1944, 0.5695, 0.6794], ["Y", 0.8983, 0.8442, 0.5477], ["Ta", 0.6127, 0.3693, 0.781], ["O", 0.0259, 0.7427, 0.9434], ["O", 0.0964, 0.9885, 0.7723], ["O", 0.748, 0.7375, 0.5147], ["Ta", 0.8817, 0.2216, 0.825], ["O", 0.9668, 0.1714, 0.8738], ["Y", 0.0924, 0.6395, 0.7988], ["O", 0.2849, 0.2556, 0.509], ["Ta", 0.7869, 0.0563, 0.6033], ["Y", 0.376, 0.7709, 0.6385], ["Y", 0.6048, 0.1187, 0.5294], ["O", 0.4156, 0.5874, 0.676], ["Y", 0.6174, 0.6022, 0.5527], ["O", 0.5549, 0.1955, 0.9733], ["O", 0.9085, 0.8691, 0.8725], ["O", 0.7597, 0.2744, 0.7679], ["O", 0.726, 0.0277, 0.9454], ["O", 0.4373, 0.098, 0.5741], ["O", 0.3789, 0.3499, 0.585], ["O", 0.8579, 0.4229, 0.9784], ["O", 0.5115, 0.2295, 0.7843], ["O", 0.5411, 0.4257, 0.7313], ["O", 0.0049, 0.3106, 0.7931], ["O", 0.9514, 0.4552, 0.4908], ["Ta", 0.6775, 0.7845, 0.6492], ["O", 0.7205, 0.4922, 0.7969], ["O", 0.6676, 0.5977, 0.9822], ["O", 0.4819, 0.1676, 0.8718], ["O", 0.7107, 0.2745, 0.504], ["O", 0.3688, 0.3758, 0.9836], ["O", 0.0223, 0.696, 0.5564], ["O", 0.2389, 0.7775, 0.6906], ["O", 0.9687, 0.9182, 0.4908], ["O", 0.7335, 0.9886, 0.5491], ["O", 0.3034, 0.856, 0.5808], ["O", 0.2078, 0.1598, 0.6095], ["Y", 0.6296, 0.2066, 0.9127], ["O", 0.1467, 0.365, 0.681], ["Ta", 0.2202, 0.9721, 0.8159], ["O", 0.0936, 0.5075, 0.7464], ["Y", 0.38, 0.1555, 0.7346], ["O", 0.851, 0.1665, 0.6492], ["O", 0.892, 0.0838, 0.7953], ["O", 0.2457, 0.0383, 0.7013], ["O", 0.7162, 0.0624, 0.7169], ["O", 0.7763, 0.8164, 0.7089], ["Y", 0.3579, 0.2812, 0.8386], ["Ta", 0.6298, 0.9054, 0.7391], ["Ta", 0.391, 0.7512, 0.7972], ["O", 0.675, 0.6222, 0.6776], ["O", 0.4243, 0.2082, 0.668], ["O", 0.1281, 0.6318, 0.4674], ["O", 0.6913, 0.1942, 0.5873], ["O", 0.5952, 0.9221, 0.8754], ["O", 0.3003, 0.1098, 0.8028], ["O", 0.7167, 0.9132, 0.7901], ["Ta", 0.3648, 0.202, 0.6128], ["O", 0.4162, 0.4156, 0.4764], ["O", 0.1667, 0.0059, 0.874], ["Y", 0.919, 0.8884, 0.7994], ["O", 0.1182, 0.5645, 0.8682], ["Y", 0.2152, 0.6898, 0.5525], ["Y", 0.7603, 0.3574, 0.6138], ["Y", 0.7355, 0.8388, 0.9098], ["O", 0.2795, 0.8656, 0.7672], ["O", 0.1951, 0.5227, 0.952], ["O", 0.4626, 0.9925, 0.4961]]}, "structure_after_r2scan": {"lattice_angstrom": [[11.229, 0.0, 0.0], [0.0, 11.229, 0.0], [0.0, 0.0, 31.105]], "sites_fractional": [["Ge", 0.0258, 0.0044, 0.45], ["Ge", 0.2324, 0.2168, 0.4562], ["Ge", 0.0213, 0.5091, 0.4482], ["Ge", 0.2183, 0.739, 0.449], ["Ge", 0.5102, 0.0021, 0.4424], ["Ge", 0.7236, 0.2383, 0.4535], ["Ge", 0.5036, 0.5041, 0.4416], ["Ge", 0.7216, 0.7078, 0.4567], ["Ge", 0.368, 0.1217, 0.4043], ["Ge", 0.3654, 0.6295, 0.4048], ["Ge", 0.8768, 0.1271, 0.4116], ["Ge", 0.8717, 0.6166, 0.4074], ["Si", 0.1324, 0.3668, 0.4082], ["Si", 0.1232, 0.8757, 0.401], ["Si", 0.6283, 0.3731, 0.4027], ["Si", 0.6311, 0.8601, 0.4074], ["Si", 0.2484, 0.9971, 0.3593], ["Si", 0.2486, 0.4942, 0.3618], ["Si", 0.7529, 0.9966, 0.3644], ["Si", 0.75, 0.4976, 0.3603], ["Ge", 0.0003, 0.2502, 0.3629], ["Ge", 0.9939, 0.7483, 0.3608], ["Ge", 0.4985, 0.2495, 0.3605], ["Ge", 0.5, 0.7497, 0.3608], ["Ge", 0.1264, 0.1236, 0.3159], ["Ge", 0.3736, 0.3764, 0.3159], ["Ge", 0.1264, 0.6236, 0.3159], ["Ge", 0.3736, 0.8764, 0.3159], ["Ge", 0.6264, 0.1236, 0.3159], ["Ge", 0.8736, 0.3764, 0.3159], ["Ge", 0.6264, 0.6236, 0.3159], ["Ge", 0.8736, 0.8764, 0.3159], ["Ge", 0.0014, 0.9986, 0.2697], ["Ge", 0.2486, 0.2514, 0.2697], ["Ge", 0.0014, 0.4986, 0.2697], ["Ge", 0.2486, 0.7514, 0.2697], ["Ge", 0.5014, 0.9986, 0.2697], ["Ge", 0.7486, 0.2514, 0.2697], ["Ge", 0.5014, 0.4986, 0.2697], ["Ge", 0.7486, 0.7514, 0.2697], ["Ge", 0.3736, 0.1236, 0.2246], ["Ge", 0.3736, 0.6236, 0.2246], ["Ge", 0.8736, 0.1236, 0.2246], ["Ge", 0.8736, 0.6236, 0.2246], ["Si", 0.1264, 0.3764, 0.2246], ["Si", 0.1264, 0.8764, 0.2246], ["Si", 0.6264, 0.3764, 0.2246], ["Si", 0.6264, 0.8764, 0.2246], ["Si", 0.2486, 0.9986, 0.1805], ["Si", 0.2486, 0.4986, 0.1805], ["Si", 0.7486, 0.9986, 0.1805], ["Si", 0.7486, 0.4986, 0.1805], ["Ge", 0.0014, 0.2514, 0.1805], ["Ge", 0.0014, 0.7514, 0.1805], ["Ge", 0.5014, 0.2514, 0.1805], ["Ge", 0.5014, 0.7514, 0.1805], ["Ge", 0.1264, 0.1236, 0.1354], ["Ge", 0.3736, 0.3764, 0.1354], ["Ge", 0.1264, 0.6236, 0.1354], ["Ge", 0.3736, 0.8764, 0.1354], ["Ge", 0.6264, 0.1236, 0.1354], ["Ge", 0.8736, 0.3764, 0.1354], ["Ge", 0.6264, 0.6236, 0.1354], ["Ge", 0.8736, 0.8764, 0.1354], ["Ge", 0.9999, 0.0044, 0.0861], ["Ge", 0.2432, 0.2508, 0.0896], ["Ge", 0.0042, 0.5018, 0.0907], ["Ge", 0.2478, 0.7544, 0.0846], ["Ge", 0.4997, 0.9989, 0.0889], ["Ge", 0.7472, 0.2479, 0.089], ["Ge", 0.4958, 0.5055, 0.0898], ["Ge", 0.7508, 0.7552, 0.091], ["Ge", 0.3661, 0.1219, 0.0459], ["Ge", 0.3753, 0.6222, 0.0373], ["Ge", 0.8649, 0.1259, 0.0376], ["Ge", 0.8793, 0.6289, 0.0478], ["Si", 0.1257, 0.3837, 0.0442], ["Si", 0.1283, 0.8902, 0.0382], ["Si", 0.6244, 0.3806, 0.0491], ["Si", 0.6329, 0.8793, 0.0451], ["Si", 0.2542, 0.0146, 0.9929], ["Si", 0.2675, 0.4708, 0.9963], ["Si", 0.7615, 0.9767, 0.9939], ["Si", 0.7527, 0.5019, 0.0094], ["Ge", 0.9667, 0.2979, 0.0002], ["Ge", 0.9766, 0.7741, 0.9994], ["Ge", 0.478, 0.2731, 0.0088], ["Ge", 0.5574, 0.7134, 0.0024], ["O", 0.2214, 0.7521, 0.9063], ["O", 0.1859, 0.4762, 0.5415], ["O", 0.097, 0.8074, 0.8356], ["O", 0.4172, 0.561, 0.5446], ["O", 0.8525, 0.7326, 0.6359], ["O", 0.7684, 0.4982, 0.5699], ["Ta", 0.164, 0.9079, 0.7191], ["O", 0.5784, 0.4126, 0.6296], ["O", 0.8839, 0.6618, 0.8132], ["O", 0.5676, 0.7874, 0.9529], ["Ta", 0.1051, 0.3201, 0.7484], ["O", 0.6256, 0.6052, 0.8637], ["O", 0.0336, 0.6245, 0.6809], ["O", 0.6046, 0.599, 0.4726], ["O", 0.1812, 0.1225, 0.9696], ["O", 0.8824, 0.4227, 0.8612], ["O", 0.2565, 0.8012, 0.4993], ["O", 0.3374, 0.43, 0.8845], ["O", 0.5055, 0.3998, 0.8311], ["Ta", 0.0573, 0.8438, 0.9], ["O", 0.4987, 0.9906, 0.748], ["O", 0.1924, 0.2197, 0.8828], ["O", 0.6228, 0.1088, 0.4576], ["O", 0.03, 0.8993, 0.6786], ["Y", 0.4164, 0.8307, 0.9114], ["O", 0.0321, 0.9722, 0.9374], ["O", 0.2642, 0.6269, 0.7608], ["Ta", 0.0877, 0.1414, 0.9161], ["O", 0.0183, 0.2896, 0.9459], ["Y", 0.0529, 0.2299, 0.6448], ["O", 0.0164, 0.7736, 0.7489], ["Ta", 0.7892, 0.5569, 0.8452], ["O", 0.2578, 0.2869, 0.7697], ["O", 0.3335, 0.9348, 0.9618], ["Y", 0.9706, 0.4958, 0.9192], ["O", 0.5935, 0.3883, 0.9144], ["O", 0.5144, 0.7516, 0.7705], ["O", 0.7373, 0.3225, 0.6841], ["O", 0.7088, 0.2424, 0.8439], ["O", 0.8298, 0.6201, 0.902], ["Ta", 0.9454, 0.7577, 0.6896], ["O", 0.4223, 0.6158, 0.9214], ["O", 0.8412, 0.8547, 0.9831], ["O", 0.5574, 0.8107, 0.6873], ["O", 0.9793, 0.2226, 0.7155], ["O", 0.1498, 0.0858, 0.475], ["Y", 0.9663, 0.4972, 0.5572], ["O", 0.2585, 0.6201, 0.6259], ["Ta", 0.8098, 0.1942, 0.7097], ["Ta", 0.3362, 0.4161, 0.5324], ["Ta", 0.5082, 0.496, 0.8848], ["O", 0.9424, 0.9763, 0.5916], ["O", 0.5871, 0.707, 0.6075], ["Ta", 0.5678, 0.4678, 0.6845], ["O", 0.7115, 0.9182, 0.6395], ["O", 0.3548, 0.6289, 0.8433], ["Y", 0.516, 0.0011, 0.8241], ["O", 0.3606, 0.867, 0.8379], ["Ta", 0.2575, 0.5825, 0.8969], ["O", 0.9583, 0.3525, 0.6062], ["Y", 0.3054, 0.9661, 0.5345], ["Y", 0.2156, 0.5559, 0.6909], ["Y", 0.9041, 0.831, 0.545], ["Ta", 0.6219, 0.3268, 0.7918], ["O", 0.0145, 0.7249, 0.9456], ["O", 0.0881, 0.9855, 0.7763], ["O", 0.7541, 0.727, 0.5122], ["Ta", 0.8767, 0.2123, 0.8286], ["O", 0.9416, 0.1648, 0.882], ["Y", 0.0808, 0.6303, 0.7985], ["O", 0.2848, 0.2542, 0.508], ["Ta", 0.7922, 0.0284, 0.6066], ["Y", 0.3914, 0.7497, 0.6408], ["Y", 0.6097, 0.0999, 0.5321], ["O", 0.428, 0.5533, 0.6848], ["Y", 0.6218, 0.5992, 0.5483], ["O", 0.5511, 0.1905, 0.9709], ["O", 0.9016, 0.8562, 0.8756], ["O", 0.7747, 0.2552, 0.7668], ["O", 0.7222, 0.0147, 0.946], ["O", 0.4383, 0.0817, 0.5753], ["O", 0.3873, 0.3369, 0.5833], ["O", 0.8557, 0.4234, 0.9812], ["O", 0.5118, 0.1943, 0.7906], ["O", 0.5539, 0.3702, 0.7364], ["O", 0.0102, 0.2755, 0.7983], ["O", 0.9502, 0.4473, 0.4919], ["Ta", 0.6886, 0.7449, 0.6537], ["O", 0.7121, 0.4714, 0.7994], ["O", 0.6634, 0.5961, 0.9855], ["O", 0.4757, 0.1362, 0.8739], ["O", 0.7134, 0.2605, 0.5086], ["O", 0.368, 0.3732, 0.984], ["O", 0.0255, 0.6829, 0.5594], ["O", 0.2572, 0.7986, 0.6894], ["O", 0.9739, 0.9146, 0.4909], ["O", 0.7363, 0.9663, 0.552], ["O", 0.3188, 0.8369, 0.5836], ["O", 0.2118, 0.1561, 0.6115], ["Y", 0.6271, 0.1796, 0.9112], ["O", 0.1595, 0.3511, 0.6884], ["Ta", 0.2073, 0.9568, 0.8184], ["O", 0.0792, 0.4789, 0.7551], ["Y", 0.3859, 0.1557, 0.7357], ["O", 0.8643, 0.145, 0.65], ["O", 0.8716, 0.063, 0.8079], ["O", 0.2306, 0.053, 0.7079], ["O", 0.722, 0.048, 0.7169], ["O", 0.7831, 0.7953, 0.7132], ["Y", 0.3522, 0.2588, 0.8424], ["Ta", 0.6358, 0.9043, 0.7355], ["Ta", 0.3689, 0.7262, 0.7929], ["O", 0.6826, 0.5888, 0.6827], ["O", 0.4283, 0.1947, 0.668], ["O", 0.1212, 0.6239, 0.4677], ["O", 0.692, 0.1664, 0.592], ["O", 0.5846, 0.897, 0.8777], ["O", 0.3117, 0.0813, 0.8066], ["O", 0.6988, 0.8983, 0.7903], ["Ta", 0.3705, 0.1919, 0.6127], ["O", 0.4235, 0.4137, 0.4777], ["O", 0.1496, 0.9949, 0.8753], ["Y", 0.9052, 0.8727, 0.8021], ["O", 0.1082, 0.5565, 0.8685], ["Y", 0.2201, 0.6737, 0.5594], ["Y", 0.7586, 0.3391, 0.6114], ["Y", 0.728, 0.817, 0.9122], ["O", 0.2627, 0.8525, 0.7694], ["O", 0.1949, 0.5201, 0.9533], ["O", 0.4662, 0.9787, 0.4967]]}, "definitions": "The barrier for holes is the channel's valence edge less the insulator's, and that for electrons is the insulator's conduction edge less the channel's. By our own rule, the glass's valence edge passes over one filled level for every 20 anions, which in oxides usually puts it 0.2 to 0.7 eV under the highest, and with nitrogen can put it further. Its conduction edge passes over up to as many empty levels that are spread over fewer than ten atoms.", "run_times": ["r²SCAN and HSE06 on the channel's crystal in our DFT code (8 atoms): 227 s on 16 vCPUs (AMD EPYC).", "melt, quench and vibrations of the glass with PET-MAD, 6 runs (96 atoms): 1,339 to 1,531 s each on 4 vCPUs (AMD EPYC).", "r²SCAN relaxation of the glass in our DFT code, 6 runs (96 atoms): 94 to 526 s each on 16 vCPUs (AMD EPYC, Intel Xeon).", "levels of the glass in our DFT code, once with HSE06 and twice with dielectric-dependent PBE0, 6 runs (96 atoms): 187 to 313 s each on 16 vCPUs (AMD EPYC, Intel Xeon).", "melt and quench of the insulator on the channel with PET-MAD, 10 runs (218 atoms): 567 to 1,190 s each on 16 vCPUs (AMD EPYC, Intel Xeon).", "r²SCAN relaxation of the stack in our DFT code, 10 runs (218 atoms): 176 to 530 s each on 16 vCPUs (AMD EPYC, Intel Xeon)."]}